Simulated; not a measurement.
{"formula": "Sc7Ni2S2", "space_group": "Imm2", "property": "orbital make-up of the electronic states", "method": {"name": "r²SCAN, with Löwdin's projections of the states", "program": "our DFT code", "known_error": "In our tests on 61 crystals, our DFT code and VASP agreed within 0.05 eV on a centre and 1 point on a share nine times in ten, but another choice of orbitals often changes a share by 10 to 60% of itself, and typically moves a centre by 0.1 eV, or by 0.3 for an early metal's d and 0.7 for a metal's p."}, "notes": ["Our DFT code projects the states on free atoms' orbitals, made orthogonal by Löwdin's method, and our own script averages over energy, so counts and shares are approximate."], "caution": "The crystal's structure or ground state is in some doubt; see the notes after the results.", "values": {"filled_shells": null, "shares_at_the_fermi_level_percent": null}, "structure": {"cell": {"a": 3.526, "b": 13.664, "c": 8.539}, "sites": [["Sc", "2a", 0, 0, 0], ["Sc", "4d", 0, 0.1203, 0.4007], ["Sc", "4d", 0, 0.3163, 0.6117], ["Sc", "4d", 0, 0.3662, 0.2486], ["Ni", "4d", 0, 0.2381, 0.9162], ["S", "2a", 0, 0, 0.6489], ["S", "2b", 0, 0.5, 0.7451]], "relaxed_in": "r²SCAN", "starting_structure": "a calculated one, made by putting other elements into a structure from the Materials Project or the Crystallography Open Database and relaxing it with the learned potential PET-OMat"}, "ground_state": {"method": "r²SCAN", "program": "our DFT code", "energy_above_hull_meV_per_atom": 1, "magnetic_order": "ferromagnetic", "kind_of_order_is_decided_in_this_method": false}, "notes_on_the_results": {"notes": ["A run for this analysis departs from the ground state's: a moment differs by 0.23 μB. So one of the two isn't converged, or they are in different states. For that reason its figures, which follow, don't count as the crystal's values. Filled states per atom, of the shells that this analysis covers, with their centre, and in brackets their mean energies around the 10% and the 90% mark: Sc 3d, 1.9 electrons at −1.68 eV (−5.00 to −0.22); Ni 3d, 8.8 electrons at −2.35 eV (−2.70 to −1.83); S 3p, 4.8 electrons at −5.20 eV (−6.21 to −3.42). Energies are from the Fermi level, and states are counted down to −12 eV, or −17 for Sc 3d and S 3p. A shell may have gaps between its marks, and a little weight in a distant band can pull either one far out. The d shell of Sc is wide enough to take in part of its neighbours' states, so its count can be too high.", "A run for this analysis departs from the ground state's: a moment differs by 0.23 μB. So one of the two isn't converged, or they are in different states. For that reason its figures, which follow, don't count as the crystal's values. States at the Fermi level, per eV and per atom of each element: Sc 3d 0.891, Ni 3d 0.265 and S 3p 0.033. So the states there are 78% Sc 3d, 7% Ni 3d, 1% S 3p and 14% in other orbitals. The d shell of Sc is wide enough to take in part of its neighbours' states, so its share can be too high. All the states, of both spins, per eV and atom: 0.724 at the Fermi level. Below it they average 0.686 over 0.3 eV and 0.697 over 1.5 eV, and above it 0.848 and 0.960. Within 1.5 eV of the Fermi level, and averaged over about 0.1 eV, that density is highest (1.30) at +1.00 eV. It is lowest (0.41) at the lower end of that range.", "The remaining notes are on the crystal's structure and ground state.", "The magnetic order is undecided, since the lowest states are too close to rank with confidence. DFT often gives a metal weak moments that the real one lacks, so this one's may not be real."]}, "run_times": {"this_property": ["Our DFT code, r²SCAN single point with density of states, 2 runs (11 atoms, 20×20×20 k-mesh for the density of states, spin-polarised): 8.3 min (11×11×11 k-mesh) and 14 min (16×16×16 k-mesh) on 16 vCPUs (AMD EPYC)."]}}